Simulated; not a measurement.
{"formula": "Ca2Zr3O8", "space_group": "C2/m", "property": "elastic stiffness", "method": {"name": "r²SCAN, from the stresses under strains of about 1% with the atoms relaxed, at 0 K", "program": "dft", "known_error": "In our tests of r²SCAN on semiconductors and insulators without moments, the bulk modulus was typically 6% from the measured one (167 crystals), and the shear modulus 4%, mostly too high (57)."}, "notes": ["The constants are the independent ones, in Voigt's notation, with x along a and y in the plane of a and b.", "The first three moduli are a polycrystal's, as Hill's means of Reuss's and Voigt's bounds, and they give the sound speeds and the Debye temperature. The hydrostatic bulk modulus is a single crystal's, in the limit of zero pressure. The minimum conductivity is Cahill's estimate of what vibrations alone would carry in the same solid fully disordered, at high temperature, and isn't the crystal's.", "An elastically stable crystal can still have unstable vibrations.", "The remaining notes are on the crystal's structure and ground state.", "The gap in r²SCAN is typically 20 to 30% too narrow, by our tests."], "caution": "The crystal's structure or ground state is in some doubt; see the notes after the results.", "values": {"bulk_modulus_GPa": 122, "shear_modulus_GPa": 51.9, "young_modulus_GPa": 136, "poisson_ratio": 0.31, "elastically_stable": true, "elastic_constants_GPa": {"C11": 172, "C12": 61.3, "C13": 81.3, "C22": 258, "C23": 107, "C33": 207, "C44": 63.9, "C55": 54.1, "C66": 32.4, "C15": -2.9, "C25": -6.6, "C35": -37.1, "C46": -4.0}, "density_g_per_cm3": 4.3, "hydrostatic_bulk_modulus_GPa": 118, "bulk_modulus_bounds_GPa": [118, 126], "shear_modulus_bounds_GPa": [47.9, 55.9], "universal_anisotropy_index": 0.9, "bulk_over_shear_modulus": 2.35, "young_moduli_along_x_y_z_GPa": [136, 197, 121], "linear_compressibilities_along_x_y_z_per_TPa": [3.88, 1.87, 2.75], "longitudinal_sound_speed_km_per_s": 6.67, "transverse_sound_speed_km_per_s": 3.47, "mean_sound_speed_km_per_s": 3.89, "debye_temperature_K": 477, "minimum_lattice_thermal_conductivity_W_per_m_K": 1.3}, "structure": {"cell": {"a": 11.301, "b": 6.514, "c": 5.422, "beta": 111.2}, "sites": [["Ca", "4i", 0.2799, 0, 0.849], ["Zr", "2a", 0, 0, 0], ["Zr", "4h", 0, 0.2639, 0.5], ["O", "4i", 0.1017, 0, 0.4138], ["O", "4i", 0.3968, 0, 0.5687], ["O", "8j", 0.1109, 0.2185, 0.8974]], "relaxed_in": "r²SCAN", "starting_structure": "a calculated one from the Open Quantum Materials Database"}, "ground_state": {"method": "r²SCAN", "program": "dft", "energy_above_hull_meV_per_atom": 59, "magnetic_order": "none"}, "notes_on_the_results": {"notes": ["The remaining notes are on the crystal's structure and ground state.", "Learned potentials relaxed some other structures of this formula and put them higher, and DFT didn't calculate them, so one may still be lower."]}, "run_times": {"this_property": ["r²SCAN relaxation in a fixed cell for the elastic constants, 9 runs (13 atoms, 120 k-points): from 7 s (1 step) to 18 s (5 steps) on 16 vCPUs (AMD EPYC), summing to 1.9 min."]}}